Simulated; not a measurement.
{"title": "A matched pair for the selective deposition of HfO₂: HfCl₄, with no inhibitor, on Si₃N₄ and on SiO₂", "precursor": "HfCl₄ [hafnium tetrachloride]", "series": ["Selective deposition: HfCl₄ [hafnium tetrachloride], with no inhibitor, on two surfaces. The first is each member in turn, and the second is amorphous SiO₂ with 4.1 OH per nm²", "Selective deposition: each precursor, with no inhibitor, on two surfaces. The first is amorphous Si₃N₄ with 4.3 NH₂ and 4.3 NH per nm², and the second is amorphous SiO₂ with 4.1 OH per nm²"], "method": "Plane-wave PAW DFT, on periodic slabs. Learned potentials quenched any glass and proposed the poses and paths, and r²SCAN+rVV10 refined the lowest, so it gives the structures, bond lengths and charges. The other functionals' energies are single points on those structures, with hybrids only where the slab has a gap. A lower pose or path may exist, and only a few sorts of first reaction were searched.", "known_errors": "Such calculations failed our test of whether they predict a measured selectivity. A kinetic rule, which we fixed beforehand, turned their energies into a call of growth on one surface, on the other, or with no selectivity. It was right for 22 of 50 published cases (44%), where always saying “no selectivity” is right for 25. Of the 25 selective cases it got 6 and had 3 backwards, and it called 9 of the other 25 selective. Where all the functionals agreed it was right for 19 of 38. On 24 further cases it got 11, as does that same guess. This tests the slabs, the energies and that rule together, and says nothing of any one energy's accuracy. The simpler comparisons of rates that are given here weren't tested themselves, and neither they nor the methods' agreement should be read as a forecast of whether or where a film grows. Each surface is one small, ideal patch, which is taken to stay as it is. A rate is that of the most reactive site that was found, however scarce, so a face with few such sites can seem as reactive as one with many. Steps, grain boundaries, dirt, later reactions, the precursor's decomposition in the gas and the growth of nuclei are left out, so a ratio of first steps' rates isn't a film's selectivity. This method's transition states missed our check against measurements: r²SCAN+rVV10 put 18 of 19, mostly of small molecules on silicon and metals, lower against the gas than experiments do, and was off by 0.38 eV on average (76% of their mean size, or 3.7 decades in a rate at 250 °C), and rev-vdW-DF2 by 0.30 eV (59%). A second check judged r²SCAN+rVV10's mean errors by pass marks that we fixed beforehand. Its measurements are mostly of small molecules, and its desorptions mostly of weakly bound ones, near 200 K. The 55 free-energy barriers to desorption from metals were 22% off, mostly too high, which passes, but is no better than guessing one value for all (rev-vdW-DF2 was 30% off, mostly too low, and misses). Without Au and Ag r²SCAN+rVV10's error is 32%, which would miss. The 31 on bare oxides and graphite were 18% off, which passes (rev-vdW-DF2 was 29% off, and misses). The 20 prefactors of desorption were 1.5 decades off, mostly too high, which only just passes, but is no better than guessing one value for all. The 16 free-energy barriers to a first reaction on metals were 26% off, mostly too low, which misses (rev-vdW-DF2 was 26% off, mostly too low, and misses). The 14 free-energy barriers to a layer's decomposition on metals were 51% off, mostly too high, which misses, and is no better than guessing one value for all (rev-vdW-DF2 was 50% off, and misses). The worst was four times too high, in a perfect layer that left its fragments no free site, and 3 more layers gave no value. The 10 chances that a precursor reacts at a collision were 4.2 decades off, too high in 8, which misses, and is no better than guessing one value for all (rev-vdW-DF2 was 4.0 decades off, too high in 8, and misses). About half of those references are our estimates from the dose that saturates a face, whereas the calculation is for its best site. The 12 chances that H₂ or CH₄ reacts at a collision with a metal were 1.6 decades off, too high in 12, which passes (rev-vdW-DF2 was 1.0 decades off, too high in 10, and passes). The 43 full layers' densities were 27% off, which misses. On metals the outcome was right for 42 of 43 molecules that react on heating, and 18 of 27 that leave whole, which misses. Another 5 of its slowest cases hadn't ended. No rate was checked for a precursor of Mo, Ru or Hf, on a native oxide, or for any precursor on a layer. The Si₃N₄ slab isn't in its lowest form. The values here count from the slab as it was prepared, unless they say otherwise. The SiO₂ slab isn't in its lowest form. The values here count from the slab as it was prepared, unless they say otherwise.", "definitions": "Energies are electronic ones, in eV, with no zero-point term. A binding energy, a top and a reaction energy count from the surface and the molecule apart, and are negative where they lie lower. A reaction's top is its highest saddle, or what stands in for one, and its products may lie higher still. Its barrier is that top above the whole molecule's bound state, as it's given. No barrier was searched between that state and the gas or a path's start, so the desorption barrier is taken as the binding's size. A reaction's values are those of the site where its path was followed, and its product may lie lower at another. A table of the fastest reaction's rates takes each method's own fastest at each temperature. A star marks what is bound to the surface, and ·H a molecule or ligand that has taken up a hydrogen.", "rates": {"about": "Rates are by transition-state theory, from each named method's energies on r²SCAN+rVV10's structures, with a value for each temperature. The spread is the range of the methods' logarithms. rev-vdW-DF2 and optB88-vdW are close kin, so their agreement shows little. Gases are ideal, with their translation, rigid rotation, symmetry number and spin. Calculated vibrations are r²SCAN+rVV10's harmonic ones, of the whole molecule and of the surface's light atoms that it engages. A small imaginary one counts as real, and any under 50 cm⁻¹ is raised to that. Every site is taken to cover 0.2 nm², to match the calculated one, to ignore its neighbours and to trap each molecule that strikes it while it's empty. Desorption follows from that by detailed balance. “At once” marks a constant over kT/h, about 10¹³ s⁻¹, where this theory fails and no spread is given. A reaction's rate is how fast an unreacted site is converted for good, if that were its only reaction. A product can fall back until its by-product leaves, or until a further step uses it up, which is assumed to take a second. Only the time that a site spends unreacted is counted, so a rate can exceed that step's. The rate includes the wait for a molecule, so it can't exceed the collisions, and methods that all reach that limit may still differ on the barrier. Tunnelling, other conformers and a weakly bound molecule's free gliding are left out, so the spread isn't the whole error. These are single steps on an ideal face, and not rates of growth.", "celsius": [150, 250, 350], "pressures_Pa": {"precursor": 10}}, "surfaces": {"Si₃N₄": {"is": "amorphous Si₃N₄ with 4.3 NH₂ and 4.3 NH per nm²", "note": "This is one patch of 1.2 nm² of one glass, whose sites differ from each other and from other patches'. Its top has tetrahedra that share an edge, which may be unusually reactive.", "slab's_band_edges_from_the_vacuum_eV": {"r²SCAN+rVV10": {"highest_filled": -4.53, "lowest_empty": -0.76}, "HSE06-D3(BJ)": {"highest_filled": -5.15, "lowest_empty": -0.75}}}, "SiO₂": {"is": "amorphous SiO₂ with 4.1 OH per nm²", "note": "This is one patch of 1.5 nm² of one glass, whose sites differ from each other and from other patches'. It has strained small rings, and hollows about 5 Å deep.", "slab's_band_edges_from_the_vacuum_eV": {"r²SCAN+rVV10": {"highest_filled": -8.15, "lowest_empty": -1.93}, "HSE06-D3(BJ)": {"highest_filled": -9.09, "lowest_empty": -1.75}}}}, "precursor_on_the_clean_surfaces": {"Si₃N₄": {"cell": "1.16 nm², 105 atoms before the gas, 1×1 k-points and 510 eV", "whole_molecule": {"held_by": "2 bonds between its Hf and the face's N and 1 hydrogen bond between its Cl and the face's H", "shortest_distances_Å": {"its Hf to the face's N": 2.32, "its Cl to the face's H": 2.37}, "its_most_stretched_bond": "Hf–Cl, by 7%", "bader_charge_of_the_bound_molecule_e": -0.2, "binding_energy_eV": {"r²SCAN+rVV10": -2.08, "rev-vdW-DF2": -1.84, "optB88-vdW": -2.03, "HSE06-D3(BJ)": -2.35, "ωB97M-V": -2.29, "spread": "0.51 eV (25%)"}, "vibrations": "calculated", "desorption": {"log10_prefactor_per_second_at_250_C": 17.7, "log10_rate_constant_per_second": {"r²SCAN+rVV10": [-5.6, -1.1, 1.9], "rev-vdW-DF2": [-2.8, 1.1, 3.8], "optB88-vdW": [-5.0, -0.7, 2.3], "HSE06-D3(BJ)": [-8.9, -3.8, -0.3], "ωB97M-V": [-8.2, -3.2, 0.1], "spread": [6.1, 4.9, 4.1]}}}, "fastest_reaction_by_r²SCAN+rVV10_at_250_C": {"equation": "N–H* + HfCl₄ → N–HfCl₃* + HCl", "sort": "exchange of its Cl with the face's N–H", "lengths_at_its_top_Å": {"N–H, parting": 1.52, "Hf–Cl, parting": 4.18, "Hf–N, forming": 2.13}, "barrier_eV": {"r²SCAN+rVV10": 0.79, "rev-vdW-DF2": 0.77, "optB88-vdW": 0.8, "HSE06-D3(BJ)": 0.85, "ωB97M-V": 0.97, "spread": "0.20 eV (25%)"}, "top_eV": {"r²SCAN+rVV10": -1.29, "rev-vdW-DF2": -1.07, "optB88-vdW": -1.22, "HSE06-D3(BJ)": -1.5, "ωB97M-V": -1.33, "spread": "0.43 eV (33%)"}, "reaction_energy_with_the_by_product_in_the_gas_eV": {"r²SCAN+rVV10": -0.81, "rev-vdW-DF2": -0.64, "optB88-vdW": -0.76, "HSE06-D3(BJ)": -1.02, "ωB97M-V": -0.99, "spread": "0.38 eV (47%)"}, "desorption_barrier_of_the_by_product_eV": {"r²SCAN+rVV10": 0.48, "rev-vdW-DF2": 0.44, "optB88-vdW": 0.48, "HSE06-D3(BJ)": 0.49, "ωB97M-V": 0.37, "spread": "0.12 eV (25%)"}, "vibrations": "calculated", "log10_prefactor_per_second_at_250_C": 12.0}, "log10_rate_of_the_fastest_reaction_per_site_per_second": {"r²SCAN+rVV10": [2.4, 4.0, 4.1], "rev-vdW-DF2": [3.1, 4.1, 4.1], "optB88-vdW": [2.3, 4.0, 4.1], "HSE06-D3(BJ)": [1.6, 3.9, 4.1], "ωB97M-V": [1.7, 3.7, 4.0], "spread": [1.5, 0.4, 0.1]}}, "SiO₂": {"cell": "1.45 nm², 101 atoms before the gas, 1×1 k-points and 540 eV", "whole_molecule": {"held_by": "2 bonds between its Hf and the face's O and 2 hydrogen bonds between its Cl and the face's H", "shortest_distances_Å": {"its Hf to the face's O": 2.32, "its Cl to the face's H": 2.36}, "its_most_stretched_bond": "Hf–Cl, by 6%", "bader_charge_of_the_bound_molecule_e": -0.04, "binding_energy_eV": {"r²SCAN+rVV10": -1.32, "rev-vdW-DF2": -1.03, "optB88-vdW": -1.28, "HSE06-D3(BJ)": -1.36, "ωB97M-V": -1.44, "spread": "0.41 eV (31%)"}, "vibrations": "calculated", "desorption": {"log10_prefactor_per_second_at_250_C": 17.4, "log10_rate_constant_per_second": {"r²SCAN+rVV10": [3.0, 5.7, 7.6], "rev-vdW-DF2": [6.4, 8.5, 9.9], "optB88-vdW": [3.5, 6.2, 8.0], "HSE06-D3(BJ)": [2.5, 5.4, 7.3], "ωB97M-V": [1.6, 4.6, 6.7], "spread": [4.8, 3.9, 3.2]}}}, "fastest_reaction_by_r²SCAN+rVV10_at_250_C": {"equation": "O–H* + HfCl₄ → O–HfCl₃* + HCl", "sort": "exchange of its Cl with the face's O–H", "lengths_at_its_top_Å": {"O–H, parting": 1.39, "H–Cl, forming": 1.43, "Hf–O, forming": 2.1}, "barrier_eV": {"r²SCAN+rVV10": 0.59, "rev-vdW-DF2": 0.57, "optB88-vdW": 0.59, "HSE06-D3(BJ)": 0.63, "ωB97M-V": 0.72, "spread": "0.15 eV (25%)"}, "top_eV": {"r²SCAN+rVV10": -0.73, "rev-vdW-DF2": -0.47, "optB88-vdW": -0.69, "HSE06-D3(BJ)": -0.73, "ωB97M-V": -0.72, "spread": "0.26 eV (36%)"}, "reaction_energy_with_the_by_product_in_the_gas_eV": {"r²SCAN+rVV10": -0.56, "rev-vdW-DF2": -0.43, "optB88-vdW": -0.59, "HSE06-D3(BJ)": -0.66, "ωB97M-V": -0.67, "spread": "0.24 eV (43%)"}, "desorption_barrier_of_the_by_product_eV": {"r²SCAN+rVV10": 0.5, "rev-vdW-DF2": 0.4, "optB88-vdW": 0.49, "HSE06-D3(BJ)": 0.43, "ωB97M-V": 0.49, "spread": "0.10 eV (20%)"}, "vibrations": "calculated", "log10_prefactor_per_second_at_250_C": 12.5}, "log10_rate_of_the_fastest_reaction_per_site_per_second": {"r²SCAN+rVV10": [4.2, 4.1, 4.0], "rev-vdW-DF2": [4.1, 3.7, 3.1], "optB88-vdW": [4.2, 4.1, 4.0], "HSE06-D3(BJ)": [4.2, 4.1, 4.0], "ωB97M-V": [4.1, 4.1, 4.0], "spread": [0.1, 0.4, 0.9]}}}, "comparison": {"about": "These are calculated steps on ideal slabs, and no forecast of whether or where a film grows, even where the methods agree. A rule that we built on such steps called 22 of 50 published cases of selective deposition rightly (44%), where always saying “no selectivity” gets 25. What follows comes from the same states as the rates above. The precursor's uptake is how often an empty site gains it for at least a second. Where the bound molecule stays that long, every collision is assumed to count, less any that a calculated saddle before that state turns back. Otherwise it's the collisions times the chance of its likeliest reaction that leaves its central atom there. It has a range where a product can fall back or carry that atom off, or where the whole molecule, if it ignored its neighbours, would fill most sites but leaves within a second, as the further step that uses that state up takes a second or no time. Where r²SCAN+rVV10 has a by-product leave within that second, its calculated exit is the further step, and gives no range.", "log10_of_the_precursor's_uptake_on_Si₃N₄_over_that_on_SiO₂": {"r²SCAN+rVV10": [0.0, 0.0, 0.0], "rev-vdW-DF2": [0.1, 0.4, 1.0], "optB88-vdW": [0.0, 0.0, 0.1], "HSE06-D3(BJ)": [0.0, 0.0, 0.0], "ωB97M-V": [0.0, 0.0, 0.0], "spread": [0.1, 0.4, 1.0]}, "at_250_C": "By r²SCAN+rVV10, on Si₃N₄ the precursor binds by 2.1 eV and stays, and is assumed to be taken up at every collision, which is an upper limit, as any barrier on its way in is left out. On SiO₂ the precursor is taken up by reacting (O–H* + HfCl₄ → O–HfCl₃* + HCl), at about 10^4 s⁻¹. Its calculated uptake is within tenfold on the two by all 5 methods. It's over 1 s⁻¹ on both by all 5 methods."}, "run_times": {"about": "Measured hours of all the calculations that this pair draws on, most of which other records share. A card is a GPU.", "programs": ["dft", "dft", "PET-MAD-S 1.6.0", "simple-dftd3 1.7"], "r²SCAN+rVV10": {"core_hours": 44.54}, "rev-vdW-DF2": {"core_hours": 2.37}, "optB88-vdW": {"core_hours": 2.27}, "HSE06-D3(BJ)": {"core_hours": 0.17, "card_hours": 0.05}, "ωB97M-V": {"core_hours": 0.43, "card_hours": 0.11}, "searches, and other runs": {"core_hours": 57.32, "card_hours": 0.06}}}